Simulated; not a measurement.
{"formula": "Zr3Co2NiAl3", "space_group": "P-62m", "property": "magnetic ground state among collinear orders", "method": {"name": "r²SCAN", "program": "dft", "known_error": "On metals of V to Ni other than oxides and halides in our tests, it told rightly whether a magnet has a net moment or is an antiferromagnet in 82 of 96, made strong magnets' net moments 14% too large on average, and gave moments to 13 of 22 that have no magnetic order. Its competing phases and elements may have used any of our builds. Put on one zero, their energies agreed within 0.13 meV per atom in nine of ten, but about one magnetic run in fifty ended in another state."}, "notes": ["The moments are spins alone, and a site's is that within a sphere whose radius is about 0.4 of its atom's shortest bond.", "Plain r²SCAN's moments in the antiferromagnetic metals that we tested were about right where the measured ones are large, but 1 to 2 μB too high where those are about 2 μB or less. Plain r²SCAN also gives moments, small or large, to many metals that have no magnetic order."], "caution": "Some of these results are doubtful; see the notes after them.", "values": {"magnetic_order": "antiferromagnetic", "kind_of_order_is_decided_in_this_method": true, "net_moment_μB_per_formula_unit": 0.0, "site_moments_μB": {"Co": [1.04, -1.04]}, "list_of_orders": [{"order": "the ground state's order (spins opposed in none of the Co–Co pairs at 3.37 Å and all at 4.02 Å)", "energy_meV_per_magnetic_atom": -38}, {"order": "spins opposed in none of the Co–Co pairs at 3.37 Å and 2/3 at 4.02 Å", "energy_meV_per_magnetic_atom": -24}, {"order": "spins opposed in none of the Co–Co pairs at 3.37 Å and 1/3 at 4.02 Å", "energy_meV_per_magnetic_atom": -11.6}, {"order": "parallel spins (0.8 μB on Co)", "energy_meV_per_magnetic_atom": 0}]}, "structure": {"cell": {"a": 6.966, "c": 3.37}, "sites": [["Zr", "3f", 0.411, 0, 0], ["Co", "2d", "1/3", "2/3", 0.5], ["Ni", "1a", 0, 0, 0], ["Al", "3g", 0.7504, 0, 0.5]], "relaxed_in": "r²SCAN", "starting_structure": "a calculated one from the Open Quantum Materials Database"}, "ground_state": {"method": "r²SCAN", "program": "dft", "energy_above_hull_meV_per_atom": 0}, "notes_on_the_results": {"notes": ["By their coarse meshes of k-points, the list's energies can be several meV off.", "Spins are parallel out to 3.37 Å, and opposed in all of the Co–Co pairs at 4.02 Å and in all at 5.25 Å. The spins form alternating (100) layers, 2.0 to 4.0 Å apart.", "This is the lowest state found from 11 collinear starts. The list's distances and energies, per Co, are from rougher runs with fewer k-points, on the structure relaxed from parallel spins. With the full k-points, and relaxed only where that promised a gain, this state lies 33 meV per Co below parallel spins. Relaxing this order promised next to no gain, so its structure is the one to which the parallel start relaxed. The list leaves out further states, from +19.5 up."]}}